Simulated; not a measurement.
{"formula": "NaAgNpCl6", "space_group": "P-31c", "property": "effective masses", "method": {"name": "r²SCAN+rVV10 without spin–orbit coupling or phonons, as the bare bands' conductivity masses, averaged over each edge's carriers at 300 K", "program": "The DFT code and BoltzTraP2 26.3.1"}, "notes": ["A carrier's mass is the harmonic mean over directions.", "The distance to the next band is the least at one k-point, among the states within 0.1 eV of the edge.", "A density-of-states mass is that of one band with both spins which would hold as many carriers.", "The moments are held in their order, which a real crystal may have lost at 300 K. Another order, even of nearly the same energy, can halve or double a heavy mass.", "In reality an actinide's 5f bands are much changed by spin–orbit coupling and by correlation, which are left out, so the figures for any edge that is made of them are only a rough guide.", "Coordinates of k are in the reciprocal axes of the conventional cell.", "The remaining notes are on the crystal's structure and ground state.", "A partly filled 5f shell has several states in r²SCAN, and a calculation can end in one that is up to 0.1 eV per atom above the lowest, with another gap and another ranking of the magnetic orders.", "The ground state's moments on neptunium are the spins alone, without the orbital moments that spin–orbit coupling brings. The real moments on neptunium, and their order, may be quite different, or they may vanish.", "r²SCAN puts the filled 5f levels of neptunium too high and the empty ones too low, so the real gap may be much wider than r²SCAN's, as it was by 1.5 to 2 eV in our tests of three dioxides.", "With spin–orbit coupling a gap in r²SCAN+rVV10 is usually too narrow, so it needn't be nearer the real one than the gap without.", "r²SCAN+rVV10 can choose the wrong magnetic order, or give one to a crystal that really has none."], "caution": "Some of these results are doubtful; see the notes after them.", "structure": {"cell": {"a": 6.769, "c": 11.813}, "sites": [["Na", "2c", "1/3", "2/3", 0.25], ["Ag", "2b", 0, 0, 0], ["Np", "2d", "2/3", "1/3", 0.25], ["Cl", "12i", 0.0156, 0.348, 0.6246]], "relaxed_in": "r²SCAN+rVV10", "starting_structure": "a calculated one from the Alexandria database"}, "values": {"electron_mass_mₑ": 26, "electron_masses_by_direction_mₑ": {"in the ab plane": 31, "along c": 20}, "electron_density_of_states_mass_mₑ": 15, "effective_density_of_conduction_states_at_300_K_per_cm3": 1.5e+21, "conduction_bottom_at": "near k = (0.33, 0.33, 0.33)", "distance_to_the_next_conduction_band_of_its_spin_eV": 0.0, "distance_to_the_conduction_bottom_of_the_other_spin_eV": 0.54, "hole_mass_mₑ": 6.1, "hole_masses_by_direction_mₑ": {"in the ab plane": 6.5, "along c": 5.4}, "hole_density_of_states_mass_mₑ": 5.7, "effective_density_of_valence_states_at_300_K_per_cm3": 3.4e+20, "valence_top_at": "M", "distance_to_the_next_valence_band_of_its_spin_eV": 0.0, "distance_to_the_valence_top_of_the_other_spin_eV": 0.24}, "ground_state": {"method": "r²SCAN+rVV10", "program": "dft", "energy_above_hull_meV_per_atom": 3, "magnetic_order": "ferromagnetic", "kind_of_order_is_decided_in_this_method": false}, "notes_on_the_results": {"notes": ["HSE06 puts the valence top in the other spin, so the holes' masses may differ from these.", "The gap of these bands, 1.57 eV, is well under HSE06's, 3.08, so their edges may be other states than the real ones, or have other shapes.", "The remaining notes are on the crystal's structure and ground state.", "The magnetic order is undecided, since the lowest states are too close to rank with confidence."], "on_the_method": {"known_error": "We have no test on magnets or on bands as narrow as its electrons' and holes', whose masses depend strongly on the functional, and whose real carriers often hop as small polarons."}}, "run_times": {"this_property": ["r²SCAN+rVV10 single point with band energies, 7 runs (18 atoms, 96 k-points, spin-polarised): from 2.0 min (bands at 34 k-points) to 6.1 min (bands at 268 k-points) on 16 vCPUs, summing to 26 min.", "BoltzTraP2, band interpolation and Boltzmann transport (18 atoms, 20 bands, 543 irreducible k-points): 20 s on 4 vCPUs (Intel Xeon).", "Together these used 6.9 vCPU-hours."]}}